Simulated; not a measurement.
{"formula": "Be3(AsO4)2", "space_group": "C2/c", "property": "band gap", "method": {"name": "HSE06, without phonons or spin–orbit coupling, but for the values that name the coupling", "program": "dft"}, "notes": ["Coordinates of k are in the reciprocal axes of the conventional cell."], "values": {"band_gap_eV": 6.43, "gap_type": "indirect", "valence_top_at": "zone-boundary point k = (0.5, 0.5, −0.5)", "conduction_bottom_at": "Γ", "least_direct_gap_eV": 6.54, "least_direct_gap_at": "Γ", "band_gap_with_spin_orbit_eV": 6.43}, "structure": {"cell": {"a": 7.878, "b": 5.254, "c": 13.744, "beta": 104.48}, "sites": [["Be", "4e", 0, 0.071, 0.25], ["Be", "8f", 0.0367, 0.3305, 0.0614], ["As", "8f", 0.2122, 0.1387, 0.63], ["O", "8f", 0.0728, 0.2652, 0.3509], ["O", "8f", 0.0942, 0.3696, 0.5553], ["O", "8f", 0.1599, 0.1055, 0.7392], ["O", "8f", 0.1806, 0.1253, 0.0629]], "relaxed_in": "r²SCAN", "starting_structure": "a guess, made by putting other elements into another crystal's structure, and relaxing or resizing it with learned potentials"}, "ground_state": {"method": "r²SCAN", "program": "dft", "energy_above_hull_meV_per_atom": 0, "band_gap_eV": 5.12, "magnetic_order": "none"}, "notes_on_the_results": {"notes": ["Spin–orbit coupling doesn't change the gap in r²SCAN on this structure, and so is taken not to change HSE06's."], "on_the_method": {"known_error": "In our tests on 19 crystals other than halides to which it gave over 6 eV, HSE06 missed the measured gap, mostly an edge of absorption, by 0.65 eV on average, and was usually too narrow."}}, "run_times": {"this_property": ["HSE06 single point with band energies (26 atoms, 30 k-points, bands at 4 k-points): 21 s on 16 vCPUs (AMD EPYC).", "r²SCAN+SOC single point with band energies (26 atoms, 36 k-points, with a search for the band edges over many further k-points): 28 s on 16 vCPUs (AMD EPYC).", "Together these used 13 vCPU-minutes.", "Of these, the runs added for a study of the band edges with spin–orbit coupling (methods run: r²SCAN+SOC) used 7.5 vCPU-minutes.", "A calculation may also rest on runs that weren't added for it."]}}